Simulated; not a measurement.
{"material": "Fm-3m TaN(100) on Pm-3m TaIr₃(100)", "family": "joints between two conductors", "design": {"substrate": "TaIr3", "film": "TaN Fm-3m", "fit": 1}, "method": "One abrupt interface between two stoichiometric slabs in vacuum, at 0 K, with the film strained to the substrate. Each crystal was relaxed beforehand in r²SCAN+rVV10 in VASP. The learned potential PET-MAD ranked its faces and endings, and with D3 chose the arrangement, and but for a ferromagnet set the film's thinning and inner displacements and each slab's far face, which DFT holds as they are. r²SCAN+rVV10 in our DFT code (PAW, 480 eV, dipole correction) relaxed up to 6 Å on each side of the interface, and the same atoms of each slab alone, for up to three pairs of endings. The values are those of the pair with the highest work of separation less what its two cuts cost in the potential.", "check_against_measurements": {"summary": "The works were compared with published values for 30 pairs. The 6 pairs of solid elements, whose values rest on estimated surface energies, were 0.27 J/m² off (root mean square), but the 24 of a metal on a carbide, nitride or boride, mostly measured as liquid drops and then raised by 28% (the median by which the solid metals' calculated surface energies exceed their liquids' measured surface tensions), were 1.3 J/m² too high on average, and their differences hardly beat predicting none (1.15 against 1.26 J/m²). The work functions of 41 faces, nearly all of elements, were 0.31 eV off, and 0.11 eV too low on average. Works between other compounds, and the distance, are unchecked. About a fifth of the library was added after this comparison: most of its magnets, ordered alloys and semimetals, every crystal of over 24 atoms, and those with Pr, Nd or a noble gas.", "properties": {"work of separation": {"bar": "missed, with an error in a change of 1.18 J/m², against a bar of 0.45 and 1.44 for predicting no change", "least_change_taken_as_resolved": "1.45 J/m²"}, "contact potential": {"bar": "missed, with an error in a change of 0.41 eV, against a bar of 0.30 and 0.82 for predicting no change", "least_change_taken_as_resolved": "0.45 eV"}}}, "known_limit": "Where a line on other endings gives only their values, their warnings weren't printed. Such an ending may have a field, charge in its bands, next to no gap or rearranged atoms, as about half of those in a test of junctions did.", "warnings": ["Nothing tests whether the two crystals would react, or whether this interface could be grown. Other faces, endings or oxygen contents can give very different values."], "substrate": {"formula": "TaIr3", "space_group": "Pm-3m", "lattice_lengths_A": [3.886, 3.886, 3.886], "face": "(100)", "cells_in_the_ending": 1, "outer_planes_before_relaxing": "Ir₂, TaIr at 1.9 Å", "bare_work_function_eV": 5.03}, "film": {"formula": "TaN", "space_group": "Fm-3m", "lattice_lengths_A": [4.389, 4.389, 4.389], "face": "(100)", "cells_in_the_ending": 1, "outer_planes_before_relaxing": "TaN, TaN at 2.2 Å", "bare_work_function_eV": 3.1}, "fit": "8 cells of TaN(100) on 5 of TaIr₃(100), with [010] along [012], in 75.5 Å² and 156 atoms; the film is strained by −1.0% and −1.0% in the plane and +0.8% along its normal", "values": {"work_of_separation_J_per_m2": 4.33, "shortest_distance_across_A": 2.4, "contact_potential_eV": -1.93}, "standard_errors": {}, "definitions": {"work_of_separation_J_per_m2": "The energy to part the interface into two relaxed slabs, with the film still strained.", "shortest_distance_across_A": "The shortest distance between an atom of the substrate and one of the film.", "contact_potential_eV": "The film's work function less the substrate's, on the bare faces that join."}, "search": ["the learned potential PET-MAD, with D3's dispersion, relaxed 32 placings of 2 pairs of endings, and has a work of separation of 4.17 J/m² for this one", "TaIr₃ ends, before relaxing and in one cell of its face, in Ir₂, TaIr at 1.9 Å", "TaN ends, before relaxing and in one cell of its face, in TaN, TaN at 2.2 Å"], "other_endings": ["in the same DFT with TaIr₃ ending in TaIr, Ir₂ at 1.9 Å, which ranks 0.30 J/m² behind: contact potential −2.04 eV and work of separation 4.06 J/m²"], "bonding": "shortest distance across 2.40 Å (Ta–Ir, the film's atom first); contacts within 1.17 times their covalent radii and 0.7 Å of both atoms' shortest: Ta–Ir 23.8 per nm² at 2.40–2.85 Å", "structure": {"cell_A": [[3.886, 7.772, 0.0], [-7.772, 3.886, 0.0], [0.0, 0.0, 38.4]], "symbols": "Ta Ir Ir Ir Ta Ir Ir Ir Ta Ir Ir Ir Ta Ir Ir Ir Ta Ir Ir Ir Ta Ir Ir Ir Ta Ir Ir Ir Ta Ir Ir Ir Ta Ir Ir Ir Ta Ir Ir Ir Ta Ir Ir Ir Ta Ir Ir Ir Ta Ir Ir Ir Ta Ir Ir Ir Ta Ir Ir Ir Ta N Ta N Ta N Ta N Ta N Ta N Ta N Ta N Ta N Ta N Ta N Ta N Ta N Ta N Ta N Ta N Ta N Ta N Ta N Ta N Ta N Ta N Ta N Ta N Ta N Ta N Ta N Ta N Ta N Ta N Ta N Ta N Ta N Ta N Ta N Ta N Ta N Ta N Ta N Ta N Ta N Ta N Ta N Ta N Ta N Ta N Ta N Ta N", "substrate_atoms": 60, "positions_from_the_learned_potential_A": [[-3.88, 3.88, 7.37], [-1.94, 5.82, 7.37], [-3.88, 5.82, 9.25], [-1.94, 3.89, 9.25], [-3.89, 3.89, 11.26], [-1.94, 5.83, 11.21], [-3.89, 5.83, 13.14], [-1.94, 3.88, 13.14], [-3.87, 3.9, 15.14], [-1.95, 5.83, 15.08], [-3.87, 5.74, 17.03], [-1.85, 3.9, 17.03], [-3.88, 7.77, 7.37], [-1.94, 9.71, 7.37], [-3.88, 9.71, 9.25], [-1.94, 7.77, 9.25], [-3.89, 7.77, 11.26], [-1.94, 9.71, 11.21], [-3.89, 9.71, 13.14], [-1.94, 7.78, 13.14], [-3.87, 7.76, 15.14], [-1.95, 9.73, 15.11], [-3.86, 9.73, 17.02], [-2.03, 7.76, 17.02], [-7.77, 3.88, 7.37], [-5.83, 5.82, 7.37], [0.0, 1.94, 9.25], [-5.83, 3.89, 9.25], [-3.89, 11.66, 11.26], [-5.83, 5.83, 11.21], [0.0, 1.95, 13.14], [-5.82, 3.89, 13.14], [-3.89, 11.66, 15.12], [-5.84, 5.82, 15.11], [-0.02, 1.92, 17.01], [-5.84, 3.91, 17.02], [0.01, 3.88, 7.37], [1.95, 5.82, 7.37], [0.0, 5.82, 9.25], [-5.83, 7.77, 9.25], [0.0, 3.89, 11.26], [1.94, 5.83, 11.21], [0.0, 5.83, 13.14], [-5.83, 7.77, 13.16], [-0.02, 3.91, 15.15], [1.95, 5.84, 15.11], [-0.01, 5.92, 17.02], [1.94, 3.89, 16.99], [0.01, 7.77, 7.37], [-1.94, 1.94, 7.37], [0.0, 9.71, 9.25], [1.94, 7.77, 9.25], [0.0, 7.77, 11.26], [-1.94, 1.94, 11.21], [0.0, 9.71, 13.16], [1.94, 7.77, 13.14], [-0.02, 7.76, 15.15], [-1.94, 1.93, 15.11], [-0.0, 9.72, 16.99], [1.97, 7.75, 17.02], [-2.89, 3.89, 30.66], [-4.84, 4.86, 31.03], [-4.82, 4.88, 28.73], [-2.87, 3.91, 28.47], [-2.92, 3.9, 26.24], [-4.86, 4.87, 26.48], [-4.97, 4.95, 24.19], [-3.05, 4.03, 24.11], [-2.84, 3.86, 21.96], [-4.79, 4.84, 21.91], [-4.85, 4.88, 19.28], [-2.94, 3.9, 19.86], [-0.95, 7.77, 30.66], [-2.89, 8.75, 31.03], [-2.87, 8.77, 28.73], [-0.93, 7.8, 28.47], [-0.97, 7.78, 26.24], [-2.92, 8.75, 26.48], [-3.03, 8.84, 24.19], [-1.1, 7.91, 24.11], [-0.89, 7.72, 21.96], [-2.84, 8.72, 21.91], [-2.88, 8.76, 19.28], [-0.9, 7.76, 19.86], [-1.92, 0.97, 30.66], [-3.86, 1.95, 31.03], [-3.84, 1.97, 28.73], [-1.9, 1.0, 28.47], [-1.94, 0.98, 26.24], [-3.89, 1.95, 26.48], [-3.73, 1.94, 24.19], [-1.78, 0.91, 24.12], [-2.0, 1.03, 21.96], [-3.95, 1.98, 21.91], [-3.87, 1.95, 19.4], [-1.92, 1.02, 19.86], [-6.78, 5.83, 30.66], [-0.95, 2.92, 31.03], [-0.93, 2.94, 28.73], [-6.76, 5.85, 28.47], [0.97, 1.95, 26.24], [-0.98, 2.92, 26.48], [-1.1, 3.0, 24.19], [0.83, 2.07, 24.12], [-6.72, 5.79, 21.96], [-0.9, 2.9, 21.91], [-0.97, 2.92, 19.28], [-6.74, 5.81, 19.86], [0.02, 4.86, 30.66], [-1.92, 5.83, 31.03], [-1.9, 5.85, 28.73], [0.04, 4.88, 28.47], [-0.0, 4.87, 26.24], [-1.95, 5.84, 26.48], [-1.79, 5.82, 24.2], [0.16, 4.8, 24.11], [-0.08, 4.91, 21.95], [-2.0, 5.87, 21.93], [-1.93, 5.83, 19.1], [-0.01, 4.83, 19.85], [-4.84, 9.72, 30.66], [0.99, 6.8, 31.03], [1.01, 6.82, 28.73], [-4.82, 9.74, 28.47], [2.91, 5.84, 26.24], [0.96, 6.81, 26.48], [0.85, 6.88, 24.19], [2.78, 5.95, 24.12], [-4.77, 9.7, 21.96], [1.04, 6.78, 21.91], [1.0, 6.79, 19.28], [2.91, 5.85, 19.87], [-5.81, 2.92, 30.66], [-7.75, 3.89, 31.03], [-7.73, 3.91, 28.73], [-5.79, 2.94, 28.47], [-5.83, 2.92, 26.24], [-0.01, 0.01, 26.48], [-7.62, 3.87, 24.2], [-5.66, 2.87, 24.11], [-5.91, 2.96, 21.95], [-0.05, 0.04, 21.94], [-7.76, 3.89, 19.07], [-1.96, 10.67, 19.86], [-3.87, 6.8, 30.66], [-5.81, 7.78, 31.03], [-5.79, 7.79, 28.73], [-3.85, 6.83, 28.47], [-3.89, 6.81, 26.24], [1.94, 3.9, 26.48], [-5.68, 7.75, 24.19], [-3.72, 6.76, 24.12], [-3.95, 6.85, 21.95], [1.89, 3.93, 21.91], [-5.81, 7.78, 19.4], [-3.87, 6.86, 19.86]], "relaxed_positions_A": [[-3.88, 3.88, 7.37], [-1.94, 5.82, 7.37], [-3.88, 5.82, 9.25], [-1.94, 3.89, 9.25], [-3.89, 3.89, 11.26], [-1.94, 5.83, 11.21], [-3.89, 5.83, 13.14], [-1.95, 3.88, 13.14], [-3.87, 3.9, 15.17], [-1.95, 5.82, 15.08], [-3.88, 5.75, 17.04], [-1.86, 3.89, 17.04], [-3.88, 7.77, 7.37], [-1.94, 9.71, 7.37], [-3.88, 9.71, 9.25], [-1.94, 7.77, 9.25], [-3.89, 7.77, 11.26], [-1.94, 9.71, 11.21], [-3.89, 9.71, 13.14], [-1.94, 7.77, 13.14], [-3.87, 7.76, 15.17], [-1.96, 9.72, 15.11], [-3.87, 9.75, 17.03], [-2.02, 7.76, 17.03], [-7.77, 3.88, 7.37], [-5.83, 5.82, 7.37], [0.0, 1.94, 9.25], [-5.83, 3.89, 9.25], [-3.89, 11.66, 11.26], [-5.83, 5.83, 11.21], [0.0, 1.94, 13.14], [-5.83, 3.88, 13.14], [-3.88, 11.66, 15.09], [-5.83, 5.81, 15.12], [-0.01, 1.9, 17.03], [-5.86, 3.9, 17.03], [0.01, 3.88, 7.37], [1.95, 5.82, 7.37], [0.0, 5.82, 9.25], [-5.83, 7.77, 9.25], [0.0, 3.89, 11.26], [1.94, 5.83, 11.21], [0.0, 5.83, 13.14], [-5.83, 7.77, 13.16], [-0.02, 3.9, 15.17], [1.95, 5.85, 15.11], [-0.01, 5.9, 17.02], [1.94, 3.89, 16.99], [0.01, 7.77, 7.37], [-1.94, 1.94, 7.37], [0.0, 9.71, 9.25], [1.94, 7.77, 9.25], [0.0, 7.77, 11.26], [-1.94, 1.94, 11.21], [-0.0, 9.71, 13.16], [1.94, 7.77, 13.14], [-0.01, 7.75, 15.16], [-1.92, 1.94, 15.11], [-0.0, 9.71, 16.98], [1.98, 7.76, 17.02], [-2.85, 3.85, 30.63], [-4.79, 4.82, 31.0], [-4.77, 4.84, 28.7], [-2.83, 3.87, 28.44], [-2.87, 3.86, 26.21], [-4.82, 4.83, 26.45], [-4.88, 5.03, 24.21], [-2.95, 4.08, 24.12], [-2.81, 3.89, 21.98], [-4.79, 4.83, 21.87], [-4.82, 4.85, 19.26], [-2.96, 3.88, 19.86], [-0.9, 7.74, 30.63], [-2.85, 8.71, 31.0], [-2.83, 8.73, 28.7], [-0.88, 7.76, 28.44], [-0.93, 7.75, 26.21], [-2.88, 8.72, 26.45], [-2.91, 8.92, 24.24], [-0.99, 7.94, 24.1], [-0.93, 7.64, 21.95], [-2.84, 8.71, 21.91], [-2.86, 8.74, 19.24], [-0.85, 7.73, 19.84], [-1.88, 0.94, 30.63], [-3.82, 1.91, 31.0], [-3.8, 1.93, 28.7], [-1.86, 0.96, 28.44], [-1.9, 0.94, 26.21], [-3.85, 1.92, 26.45], [-3.65, 1.98, 24.12], [-1.83, 0.71, 24.14], [-1.86, 0.95, 21.99], [-3.84, 1.92, 21.93], [-3.84, 1.92, 19.38], [-1.9, 1.02, 19.86], [-6.73, 5.8, 30.63], [-0.9, 2.88, 31.0], [-0.88, 2.9, 28.7], [-6.71, 5.82, 28.44], [1.02, 1.92, 26.21], [-0.93, 2.89, 26.45], [-1.12, 2.83, 24.18], [0.8, 1.88, 24.13], [-6.75, 5.74, 21.98], [-0.91, 2.88, 21.86], [-0.96, 2.9, 19.26], [-6.69, 5.8, 19.87], [0.07, 4.82, 30.63], [-1.88, 5.8, 31.0], [-1.86, 5.81, 28.7], [0.09, 4.85, 28.44], [0.05, 4.83, 26.21], [-1.9, 5.8, 26.45], [-1.75, 5.86, 23.89], [0.1, 4.62, 24.1], [-0.04, 4.9, 21.95], [-1.94, 5.81, 21.62], [-1.92, 5.82, 19.09], [0.02, 4.76, 19.85], [-4.79, 9.68, 30.63], [1.04, 6.77, 31.0], [1.06, 6.79, 28.7], [-4.77, 9.7, 28.44], [2.96, 5.8, 26.21], [1.01, 6.77, 26.45], [0.83, 6.69, 24.24], [2.77, 5.76, 24.09], [-4.73, 9.77, 21.96], [1.04, 6.76, 21.92], [1.01, 6.75, 19.23], [2.89, 5.83, 19.85], [-5.76, 2.88, 30.63], [-7.7, 3.85, 31.0], [-7.68, 3.87, 28.7], [-5.74, 2.9, 28.44], [-5.78, 2.89, 26.21], [0.04, -0.03, 26.45], [-7.67, 3.73, 23.9], [-5.57, 2.98, 24.11], [-5.88, 2.92, 21.96], [0.02, 0.0, 21.61], [-7.74, 3.88, 19.12], [-1.92, 10.6, 19.85], [-3.82, 6.77, 30.63], [-5.76, 7.74, 31.0], [-5.74, 7.76, 28.7], [-3.8, 6.79, 28.44], [-3.84, 6.77, 26.21], [1.98, 3.86, 26.45], [-5.7, 7.58, 24.11], [-3.61, 6.86, 24.13], [-3.82, 6.75, 21.98], [1.99, 3.87, 21.93], [-5.79, 7.74, 19.38], [-3.84, 6.88, 19.86]], "largest_force_eV_per_A": 0.052}, "run_times": ["structure search with the learned potential PET-MAD and D3 (156 atoms): 199 s on 16 vCPUs (Intel Xeon).", "r²SCAN+rVV10 relaxation of a slab in our DFT code, 6 runs (60 to 156 atoms): 59 to 1,035 s each on 16 vCPUs (AMD EPYC, Intel Xeon).", "r²SCAN+rVV10 single point of a slab in our DFT code, 5 runs (60 to 156 atoms): 44 to 443 s each on 16 vCPUs (AMD EPYC)."]}